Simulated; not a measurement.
{"formula": "ZrS2", "space_group": "P-3m1", "property": "point defect", "of": {"defect": "O on S's site"}, "method": {"name": "r²SCAN+rVV10 supercell at one k-point, searched from several starting structures in PBEsol, corrected for its size, and set against HSE06's band edges, with the energies of the states that are stable or nearly so from a larger supercell of 108 atoms", "program": "VASP 6.6.1, with our DFT code for the band edges and the permittivity, and pydefect 0.10.1 for the correction", "known_error": "This sort of defect wasn't checked systematically, but donors' levels deeper than 0.1 eV were 0.4 eV from measured ones on average, and anion vacancies' 0.6 eV; formation energies were 0.5 eV off for Schottky and Frenkel pairs, nearly all in halides, and a like calculation of neutral oxygen vacancies was 0.8 eV off; those tests had no larger supercell."}, "notes": ["Charges from +2 to −2 were calculated, in a supercell of 54 atoms whose images lie 11.0 Å apart. There, at one mean-value k-point, away from Γ, VASP relaxed 16 defect structures with PBEsol, and then, with r²SCAN+rVV10, the best at each charge that the defect held. A relaxation stops, often at its first step in the second functional, once it is predicted to gain under 4 meV more in the first or 8 meV in the second, and that gain is counted. One that runs out of steps may have up to 50 meV left. The size correction (after Kumagai and Oba) uses a static permittivity of 6 to 43 by axis.", "O₂ is taken as no richer than at 1000 K and 1 bar, and all else is at 0 K.", "An electron that might trap itself beside it wasn't sought. Only the nearest neighbours are listed, so longer bonds may be left out.", "The remaining notes are on the crystal's structure and ground state.", "The gap in r²SCAN+rVV10 is typically 20 to 30% too narrow, by our tests."], "caution": "Some of these results are doubtful; see the notes after them.", "values": {"host_band_gap_eV": 1.68, "stable_charges": [0], "transition_levels": [], "formation_energy_with_fermi_level_at_valence_band_top_eV": {"0": 0.71}, "formation_energy_with_fermi_level_in_mid_gap_eV": 0.71, "growth_for_these_energies": {"favours_the_defect": "most", "chemical_potentials_from_elements_at_0_K_eV": {"O": -3.52, "S": -0.37}, "in_equilibrium_with": ["solid ZrOS from the Materials Project"]}}, "structure": {"cell": {"a": 3.674, "c": 5.862}, "sites": [["Zr", "1a", 0, 0, 0], ["S", "2d", "1/3", "2/3", 0.2461]], "relaxed_in": "r²SCAN+rVV10", "starting_structure": "a calculated one from the Materials Project"}, "ground_state": {"method": "r²SCAN+rVV10", "program": "our DFT code", "energy_above_hull_meV_per_atom": 0, "magnetic_order": "none"}, "notes_on_the_results": {"notes": ["Aligned by the mean electrostatic potential, HSE06's valence-band top lies 0.31 eV below r²SCAN+rVV10's, and its conduction-band bottom 0.20 eV above r²SCAN+rVV10's, whose gap is 1.17 eV with the supercell's settings. Unless it is said below, a deep level stays put while those edges move, so its depth changes by that edge's shift.", "With r²SCAN+rVV10, VASP also relaxed the states that are stable or nearly so in a larger supercell, of 108 atoms whose images lie 14.0 Å apart, and corrected them likewise. That changed their energies by 0.00 eV at 0. The results include those changes, while the structures and any other state's energy are the first cell's. Counting from the valence-band top, the first cell alone gave no level in the gap.", "The defect is neutral at every Fermi level, with no level in the gap.", "At a charge of 0, it has 3 Zr at 2.12 Å, where S had 3 Zr at 2.57 Å, and lies 0.7 Å off the site.", "With the Fermi level at the valence-band top, the formation energy is 2.20 eV at a charge of +2. By these runs that charge is never stable, and in a larger cell the defect may not keep it."]}, "run_times": {"this_property": ["Our DFT code, r²SCAN single point, 2 runs (3 atoms): 5 s (144 k-points) and 6 s (700 k-points) on 4 vCPUs (AMD EPYC).", "Our DFT code, r²SCAN single point with band energies, 3 runs (3 atoms): from 3 s (144 k-points, bands at 41 k-points) to 6 s (144 k-points, bands at 127 k-points) on 4 vCPUs (AMD EPYC), summing to 13 s.", "Our DFT code, HSE06 single point with band energies (3 atoms, 288 k-points, bands at 3 k-points): 21 s on 16 vCPUs (AMD EPYC).", "Our DFT code, r²SCAN DFPT Γ-point phonons, permittivity and Born charges with their ground state (3 atoms, 288 k-points, 288-point k-mesh for the density and further k-points of its own for the field's response): 17 s on 4 vCPUs (AMD EPYC).", "pydefect, finite-size charge corrections, 18 runs: 2 to 3 s each on 4 vCPUs, summing to 39 s.", "Its runs, timed or not, include those on the perfect crystal, and any on an element, but not those behind its hull of competing phases."]}}